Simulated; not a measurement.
{"fragment": "SiCl2F2", "formula": "SiCl2F2", "face": "NiSi(111)", "about": "Part of a network of reactions for the thermal atomic layer deposition of NiSi on itself. The slab was cut from the crystal at rev-vdW-DF2's lattice (a = 5.156, b = 3.364, c = 5.600 Å), and is 8.2 Å thick, with its lowest 57% of atoms held and Ni and Si outermost. In rev-vdW-DF2 it had the lowest surface energy, by only 1 to 3%, of 39 endings of 9 low-index faces that aren't polar, each in its smallest cell, at chemical potentials midway between those of the film's equilibria with its two neighbouring solids. In rev-vdW-DF2's tests of this slab with Cl, CO and an adatom, a finer k-mesh than the energies' moved an energy of adsorption by up to 0.01 eV (0.8%), a wider cell (where the site was the same) by 0.009 eV (0.7%), and more held layers by 0.03 eV (2.3%), where the percentages are of those energies' mean size.", "method": "Plane-wave PAW DFT. rev-vdW-DF2 made the structures and vibrations, from starts that learned potentials proposed, and r²SCAN+rVV10, optB88-vdW and RPBE are single points on those structures. optB88-vdW is close kin to rev-vdW-DF2, so their agreement shows little, and RPBE has no dispersion, so it binds large fragments too weakly. A star marks what is adsorbed. Each fragment is alone in its cell on a clean face, where a film that grows is crowded and rough. Energies are electronic, with no zero-point energy unless they say so. The slab is Ni42Si48, with its lowest 51 atoms held, in a cell of 1.16 nm² by 27.5 Å, with a dipole correction. Its k-mesh is 2×2 shifted for structures and 3×3 shifted for energies, which are extrapolated from a Gaussian smearing of 0.2 eV. Each energy had a search for lower electronic states. rev-vdW-DF2's also tested for a magnet, and the other methods have spin only where it found one. Free molecules and solids were relaxed in rev-vdW-DF2 too, in cells and meshes of their own, and each method has one cutoff for them and the slab. Atoms count as bonded within 1.22 times the sum of their covalent radii plus 0.1 Å, and hollows of different stacking aren't told apart. Wavenumbers are with the slab held still, so by the reduced mass the stretch of a bond to one of its atoms is too low, by up to about half where that atom is much the lighter.", "search": "The learned potential PET-MAD relaxed 112 starts, which were made by bringing the free molecule down onto the face, so a form that lies behind a barrier isn't among them. It then tried 96 changes to the lowest. Another learned potential relaxed 144 more starts. DFT relaxed 5 of the proposed structures.", "known_errors": ["Against 9 binding energies of H, O and small molecules on Ru, Rh and Ir, derived from measurements, the mean absolute error was 0.33 eV (29% of the mean size) in rev-vdW-DF2, 0.49 (43%) in r²SCAN+rVV10, 0.33 (29%) in optB88-vdW and 0.29 (25%) in RPBE. In rev-vdW-DF2, all of them were too strong. RPBE's error is mostly that of NH₃ and two alkanes, which it binds too weakly or not at all. In rev-vdW-DF2, 7 differences between them of over 0.2 eV (0.61 on average) were 25% off, and 100% had the right sign. So rev-vdW-DF2 missed our pass mark (0.2 eV and 25%, with differences under 50% off and 85% right in sign). Trends between faces are barely tested. No measured case had a halogen, a precursor or a large ligand, or was on Mo or a compound.", "A random 75 early fragments were searched again, about three times as hard and from another seed. In rev-vdW-DF2 that found a state over 0.1 eV lower (3% of a mean formation energy) in 6 of them, by at most 0.8 eV. The larger ones among them had had about 50 to 65 starts on PET-MAD, where later ones have 112."], "adsorption_energy_eV": {"reaction": "SiCl2F2(g) → SiCl2F2*", "rev-vdW-DF2": -0.34, "r²SCAN+rVV10": -0.37, "optB88-vdW": -0.44, "RPBE": 0.18, "range": "0.62 eV, 186% of their mean size (0.10 eV without RPBE)", "signs": "differ, but only by RPBE's"}, "formation_energy_eV": {"reaction": "2 HF(g) + SiH4(g) + 2 HCl(g) → SiCl2F2* + 4 H2(g)", "rev-vdW-DF2": -4.47, "r²SCAN+rVV10": -4.78, "optB88-vdW": -4.72, "RPBE": -3.5, "range": "1.28 eV, 29% of their mean size (0.31 eV without RPBE)", "signs": "agree"}, "desorption": {"about": "Whole, by detailed balance with an ideal gas, assuming that every collision sticks with no barrier, on 15 sites a nm². It may react sooner. The adsorbate's atoms vibrate harmonically on a rigid slab, with imaginary modes and those under 50 cm⁻¹ raised to that, which understates the entropy of what is loosely bound.", "°C": [200, 300, 400], "rev-vdW-DF2_zero_point_change_on_adsorbing_eV": 0.02, "free_energy_of_adsorption_at_10_Pa_eV": {"rev-vdW-DF2": [0.86, 1.1, 1.33], "r²SCAN+rVV10": [0.83, 1.07, 1.3], "optB88-vdW": [0.77, 1.0, 1.23]}, "log10_rate_constant_per_s": {"rev-vdW-DF2": [13.0, 13.5, 13.7], "r²SCAN+rVV10": [12.7, 13.2, 13.5], "optB88-vdW": [12.0, 12.6, 13.0], "range": [1.0, 0.9, 0.7]}, "unbound_at_this_structure_or_too_weakly_bound_for_a_rate_in": ["RPBE"]}, "in_rev-vdW-DF2": {"bonded": "no bond to the slab", "bonds_to_the_slab_Å": "none, and the nearest contact is 3.60 Å", "own_bonds_Å": {"F1–Si2": 1.58, "Si2–F3": 1.58, "Si2–Cl4": 2.02, "Si2–Cl5": 2.02}, "bader_charge_e": -0.05, "bader_charges_e": {"F1": -0.85, "Si2": 3.11, "F3": -0.83, "Cl4": -0.74, "Cl5": -0.74}, "work_function_eV": {"clean": 4.92, "with_it": 4.94}, "largest_move_of_a_slab_atom_Å": 0.01, "wavenumbers_cm-1": "9 16 17 30 37 40 163 194 256 292 305 488 613 871 947", "poses_and_their_eV_above_it_on_the_structures_mesh": [["no bond to the slab", 0.0], ["no bond to the slab", 0.04], ["no bond to the slab", 0.05]], "structure_Å": "F1 0.00 0.00 3.35; Si2 1.52 0.09 3.76; F3 1.59 0.16 5.34; Cl4 2.34 1.77 2.99; Cl5 2.50 -1.57 3.14"}, "run_times": ["a search for a fragment's poses with the learned potential PET-MAD (95 atoms): 839 s on 16 vCPUs (AMD EPYC).", "relaxations with a learned potential, and not DFT (95 atoms): 20 s on one shared H100.", "rev-vdW-DF2 relaxation of a slab, 6 runs (90 to 95 atoms): 40 to 321 s each on 16 vCPUs (AMD EPYC).", "rev-vdW-DF2 single point on a slab, with a search for lower electronic states, 3 runs (90 to 95 atoms): 25 to 439 s each on 16 vCPUs (AMD EPYC).", "r²SCAN+rVV10 single point on a slab, with a search for lower electronic states, 2 runs (90 to 95 atoms): 171 to 223 s each on 16 vCPUs (AMD EPYC).", "optB88-vdW single point on a slab, with a search for lower electronic states, 2 runs (90 to 95 atoms): 38 to 75 s each on 16 vCPUs (AMD EPYC).", "RPBE single point on a slab, with a search for lower electronic states, 2 runs (90 to 95 atoms): 40 to 58 s each on 16 vCPUs (AMD EPYC).", "rev-vdW-DF2 force constants of an adsorbate by finite differences in the DFT code (95 atoms): 672 s on 16 vCPUs (AMD EPYC)."]}